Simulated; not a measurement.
{"series": "β-hydride elimination, as the top layers change (reaction: B(C₂H₅)₂* → BC₂H₅* + H* + C₂H₄(g); crystal: Si; face: (001)-2×1; cover of the other sites: none; site: the two atoms of one dimer; other atom's group: H)", "what_changes": "the top layers", "about": "These values are gathered from the members' own records, and the series may have further members that aren't given here. A pair of members is compared in the methods that have both. The methods disagree on it if two put it in opposite orders, each by more than any stated margin, and it's otherwise too close to tell if one is within that margin. Signs are counted likewise. A percentage is null where the mean size is within the margin. Agreement between methods doesn't show that they're right.", "quantities": [{"quantity": "the largest rise on the whole way from the reactants to the products, any desorption included, in eV", "methods_and_checks": ["Plane-wave PAW DFT on slabs in the DFT code, with no zero-point terms. A learned potential proposed the structures, r²SCAN+rVV10 converged them, and any other method is a single point on those. Too few measurements were found to check this sort of step. Against 2 barriers to ethylene's leaving from ethyl groups on Si(001), with and without Ge, with zero-point terms added and the lowest of our mechanisms for each, r²SCAN+rVV10 was off by 0.06 eV on average (3% of their mean size), and too high in 1. On the same structures the error was 0.17 eV (9%) in HSE06-D3(BJ), 0.16 eV (8%) in rev-vdW-DF2, 0.59 eV (31%) in RPBE. Both references rest on desorption peaks with an assumed prefactor, and are uncertain by about 15%. RPBE has no dispersion term, so can put a state that dispersion binds, as it does a large adsorbed molecule, far too high. The methods' agreement is therefore also counted without it."], "members": [{"member": "the crystal's own, at the two atoms of one dimer (Si–B(C₂H₅)₂ and Si–H)", "note": "Its own record lists a doubt. On a finer k-mesh, r²SCAN+rVV10 gives 2.19 eV. Its largest rise ends at a product far above its lowest. The program warned of one of its states in HSE06-D3(BJ).", "r²SCAN+rVV10": 2.27, "HSE06-D3(BJ)": 2.58, "rev-vdW-DF2": 2.25, "RPBE": 1.99}, {"member": "with its top layer of Ge, at the two atoms of one dimer (Ge–B(C₂H₅)₂ and Ge–H)", "note": "Its own record lists a doubt. Its largest rise ends at a product far above its lowest.", "r²SCAN+rVV10": 2.44, "HSE06-D3(BJ)": 2.64, "rev-vdW-DF2": 2.29, "RPBE": 2.1}], "agreement": {"margin": 0.03, "all methods but RPBE": {"on_each_member's_sign": {"agree": 2, "disagree": 0}, "on_each_pair's_order": {"agree": 1, "disagree": 0}}, "all methods": {"on_each_member's_sign": {"agree": 2, "disagree": 0}, "on_each_pair's_order": {"agree": 1, "disagree": 0}}, "HSE06-D3(BJ) against r²SCAN+rVV10": {"on_each_member's_sign": {"agree": 2, "disagree": 0}, "on_each_pair's_order": {"agree": 1, "disagree": 0}, "mean_difference": 0.255, "mean_absolute_difference_as_percent_of_the_mean_size": 10.8, "mean_absolute_difference_in_changes_between_members_as_percent_of_their_mean_size": 64.7}, "rev-vdW-DF2 against r²SCAN+rVV10": {"on_each_member's_sign": {"agree": 2, "disagree": 0}, "on_each_pair's_order": {"agree": 1, "disagree": 0}, "mean_difference": -0.085, "mean_absolute_difference_as_percent_of_the_mean_size": 3.6, "mean_absolute_difference_in_changes_between_members_as_percent_of_their_mean_size": 76.5}, "RPBE against r²SCAN+rVV10": {"on_each_member's_sign": {"agree": 2, "disagree": 0}, "on_each_pair's_order": {"agree": 1, "disagree": 0}, "mean_difference": -0.31, "mean_absolute_difference_as_percent_of_the_mean_size": 13.2, "mean_absolute_difference_in_changes_between_members_as_percent_of_their_mean_size": 35.3}}}, {"quantity": "the reaction energy, in eV", "methods_and_checks": ["Plane-wave PAW DFT on slabs in the DFT code, with no zero-point terms. A learned potential proposed the structures, r²SCAN+rVV10 converged them, and any other method is a single point on those. Too few measurements were found to check this sort of step. Against 2 barriers to ethylene's leaving from ethyl groups on Si(001), with and without Ge, with zero-point terms added and the lowest of our mechanisms for each, r²SCAN+rVV10 was off by 0.06 eV on average (3% of their mean size), and too high in 1. On the same structures the error was 0.17 eV (9%) in HSE06-D3(BJ), 0.16 eV (8%) in rev-vdW-DF2, 0.59 eV (31%) in RPBE. Both references rest on desorption peaks with an assumed prefactor, and are uncertain by about 15%. RPBE has no dispersion term, so can put a state that dispersion binds, as it does a large adsorbed molecule, far too high. The methods' agreement is therefore also counted without it."], "members": [{"member": "the crystal's own, at the two atoms of one dimer (Si–B(C₂H₅)₂ and Si–H)", "note": "Its own record lists a doubt. Its largest rise ends at a product far above its lowest.", "r²SCAN+rVV10": 0.97, "HSE06-D3(BJ)": 1.17, "rev-vdW-DF2": 0.98, "RPBE": 0.82}, {"member": "with its top layer of Ge, at the two atoms of one dimer (Ge–B(C₂H₅)₂ and Ge–H)", "note": "Its own record lists a doubt. Its largest rise ends at a product far above its lowest.", "r²SCAN+rVV10": 1.59, "HSE06-D3(BJ)": 1.77, "rev-vdW-DF2": 1.61, "RPBE": 1.48}], "agreement": {"margin": 0.03, "all methods but RPBE": {"on_each_member's_sign": {"agree": 2, "disagree": 0}, "on_each_pair's_order": {"agree": 1, "disagree": 0}}, "all methods": {"on_each_member's_sign": {"agree": 2, "disagree": 0}, "on_each_pair's_order": {"agree": 1, "disagree": 0}}, "HSE06-D3(BJ) against r²SCAN+rVV10": {"on_each_member's_sign": {"agree": 2, "disagree": 0}, "on_each_pair's_order": {"agree": 1, "disagree": 0}, "mean_difference": 0.19, "mean_absolute_difference_as_percent_of_the_mean_size": 14.8, "mean_absolute_difference_in_changes_between_members_as_percent_of_their_mean_size": 3.2}, "rev-vdW-DF2 against r²SCAN+rVV10": {"on_each_member's_sign": {"agree": 2, "disagree": 0}, "on_each_pair's_order": {"agree": 1, "disagree": 0}, "mean_difference": 0.015, "mean_absolute_difference_as_percent_of_the_mean_size": 1.2, "mean_absolute_difference_in_changes_between_members_as_percent_of_their_mean_size": 1.6}, "RPBE against r²SCAN+rVV10": {"on_each_member's_sign": {"agree": 2, "disagree": 0}, "on_each_pair's_order": {"agree": 1, "disagree": 0}, "mean_difference": -0.13, "mean_absolute_difference_as_percent_of_the_mean_size": 10.2, "mean_absolute_difference_in_changes_between_members_as_percent_of_their_mean_size": 6.5}}}]}